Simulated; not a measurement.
{"formula": "RbPbGaTe3", "space_group": "Cmcm", "property": "orbital make-up of the electronic states", "method": {"name": "r²SCAN+rVV10, with Löwdin's projections of the states", "program": "our DFT code", "known_error": "In our tests on 61 crystals, our DFT code and VASP agreed within 0.05 eV on a centre and 1 point on a share nine times in ten, but another choice of orbitals often changes a share by 10 to 60% of itself, and typically moves a centre by 0.1 eV, or by 0.3 for an early metal's d and 0.7 for a metal's p."}, "notes": ["Our DFT code projects the states on free atoms' orbitals, made orthogonal by Löwdin's method, and our own script averages over energy, so counts and shares are approximate.", "A shell's centre is the mean energy of the middle 80% of its filled states, over all its element's atoms, and its marks are the means around their 10% and 90% points. Its count includes its share of the bonds, so a formally empty shell has one too.", "Energies are from the valence-band top, and states are counted down to −17 eV. A shell may have gaps between its marks, so its centre is a mean and needn't be a level. Weight in a distant band can pull a mark far out, and the centre too.", "The shares of the highest filled and the lowest empty state are means over any states that are degenerate with them. Those within 0.3 eV can differ, since a flatter band nearby can outweigh that state.", "The rest of the states lies in shells that aren't named, such as most elements' outer s, or in no orbital, as between the atoms. Most metals' empty p shells aren't projected on, so their neighbours' counts and shares take in part of that weight.", "These states are calculated without spin–orbit coupling, which would split Pb 6p, Rb 4p and Te 5p, and could mix or swap the make-up of the band edges.", "The remaining notes are on the crystal's structure and ground state.", "The ground state's two gaps alone don't show whether spin–orbit coupling has inverted the bands.", "Without spin–orbit coupling, the gap in r²SCAN+rVV10 of a compound of Pb, Bi or Po can be far wider than the real one, as it is in PbTe and Bi₂Te₃.", "With spin–orbit coupling a gap in r²SCAN+rVV10 is usually too narrow, unless the bands are inverted, so it needn't be nearer the real one than the gap without."], "structure": {"cell": {"a": 4.455, "b": 15.937, "c": 12.18}, "sites": [["Rb", "4c", 0, 0.2612, 0.25], ["Pb", "4a", 0, 0, 0], ["Ga", "4c", 0, 0.5505, 0.25], ["Te", "4c", 0, 0.9452, 0.25], ["Te", "8f", 0, 0.3632, 0.5693]], "relaxed_in": "r²SCAN+rVV10", "starting_structure": "a calculated one from the Open Quantum Materials Database"}, "values": {"filled_shells": {"Rb 4p": {"electrons_per_atom": 6.0, "centre_eV": -11.52, "lower_mark_eV": -11.8, "upper_mark_eV": -11.1}, "Pb 6s": {"electrons_per_atom": 1.9, "centre_eV": -7.34, "lower_mark_eV": -10.1, "upper_mark_eV": -1.3}, "Pb 6p": {"electrons_per_atom": 1.8, "centre_eV": null, "lower_mark_eV": null, "upper_mark_eV": -1.5}, "Ga 4s": {"electrons_per_atom": 1.2, "centre_eV": -6.89, "lower_mark_eV": -11.8, "upper_mark_eV": -4.9}, "Ga 4p": {"electrons_per_atom": 1.9, "centre_eV": null, "lower_mark_eV": null, "upper_mark_eV": -1.8}, "Te 5s": {"electrons_per_atom": 1.7, "centre_eV": -10.77, "lower_mark_eV": -12.0, "upper_mark_eV": -7.1}, "Te 5p": {"electrons_per_atom": 4.5, "centre_eV": -2.12, "lower_mark_eV": -4.9, "upper_mark_eV": -0.8}}, "shares_within_0.3_eV_of_the_valence_band_top_percent": {"Te 5p": 79, "Pb 6s": 15, "Ga 4p": 2, "Pb 6p": 2, "Ga 4s": 1, "the rest": 2}, "shares_within_0.3_eV_of_the_conduction_band_bottom_percent": {"Ga 4s": 32, "Pb 6p": 26, "Te 5p": 24, "Ga 4p": 12, "Pb 6s": 1, "Te 5s": 1, "the rest": 5}, "shares_of_the_highest_filled_state_percent": {"Te 5p": 80, "Pb 6s": 17, "Ga 4p": 2, "the rest": 1}, "shares_of_the_lowest_empty_state_percent": {"Ga 4s": 35, "Pb 6p": 24, "Te 5p": 21, "Ga 4p": 14, "the rest": 5}}, "ground_state": {"method": "r²SCAN+rVV10", "program": "our DFT code", "energy_above_hull_meV_per_atom": 33, "magnetic_order": "none"}, "notes_on_the_results": {"notes": ["Part of Pb 6p lies far down, among the s bands, which pull its lower mark down to −10.7 eV, and can pull its centre too, which comes out at −3.52 eV, so neither is given as a value.", "Part of Ga 4p lies far down, among the s bands, which pull its lower mark down to −11.3 eV, and can pull its centre too, which comes out at −4.95 eV, so neither is given as a value.", "The highest energy at which Rb 4p holds most of the states is −11.33 eV, with no empty range between that and the next filled states."]}, "run_times": {"this_property": ["Our DFT code, r²SCAN+rVV10 single point with density of states (12 atoms, 147 k-points, 845-point k-mesh for the density of states): 68 s on 16 vCPUs (Intel Xeon)."]}}